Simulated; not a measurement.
{"formula": "C10H23NO4", "space_group": "P-1", "property": "refractive index and optical absorption", "method": {"name": "r²SCAN+rVV10 by independent particles, moved to HSE06's gap, without excitons, local fields, phonons or spin–orbit coupling", "program": "dft", "known_error": "In our tests on three crystals of molecules or rare-gas atoms the refractive index was 6 to 9% too high, partly because their relaxed cells are denser than the measured ones."}, "notes": ["Local fields, which are strong in a molecule or a molecular ion, would lower the index most along its bonds, and can halve the birefringence, though they hardly changed a carbonate's.", "The onsets rest on HSE06's gap, which is too narrow in such crystals, and leave out excitons, which lower a real edge and so take back much of that error, or reverse it. In our two tests, that gap lay 0.3 and 0.4 eV above the measured edge of absorption.", "Coordinates of k are in the reciprocal axes of the conventional cell.", "The remaining notes are on the crystal's structure and ground state.", "In a crystal of molecules, the gap in r²SCAN+rVV10 was typically 35 to 45% narrower than by G₀W₀ in our tests."], "values": {"refractive_index_at_long_wavelengths": 1.63, "electronic_permittivity": 2.67, "refractive_index_at_589_nm": 1.66, "refractive_index_at_589_nm_by_polarisation": {"at 15° from b": 1.55, "at 29° from a": 1.7, "at 37° from c": 1.72}, "birefringence_at_long_wavelengths": 0.154, "birefringence_at_589_nm": 0.171, "abbe_number": 41, "onset_of_direct_absorption_at_1_per_μm_eV": 5.51, "onset_above_band_gap_eV": 0.32, "onset_of_direct_absorption_at_10_per_μm_eV": 5.96, "direct_absorption_at_589_nm_per_μm": 0, "efficiency_of_an_ideal_solar_cell_0.5_μm_thick_by_direct_absorption_percent": 0.0}, "structure": {"cell": {"a": 6.2, "b": 7.812, "c": 11.969, "alpha": 80.99, "beta": 84.3, "gamma": 84.71}, "sites": [["C", "2i", 0.0207, 0.1415, 0.2715], ["C", "2i", 0.1246, 0.6847, 0.8945], ["C", "2i", 0.1514, 0.6761, 0.5052], ["C", "2i", 0.204, 0.7178, 0.3891], ["C", "2i", 0.256, 0.6131, 0.7064], ["C", "2i", 0.3082, 0.67, 0.582], ["C", "2i", 0.353, 0.8808, 0.7703], ["C", "2i", 0.4151, 0.7554, 0.3484], ["C", "2i", 0.4275, 0.2498, 0.5758], ["C", "2i", 0.4806, 0.2927, 0.4599], ["H", "2i", -0.0121, 0.6055, 0.8988], ["H", "2i", -0.0117, 0.6422, 0.5368], ["H", "2i", 0.0295, 0.8313, 0.1177], ["H", "2i", 0.0198, 0.9218, 0.6423], ["H", "2i", 0.0816, 0.0465, 0.2161], ["H", "2i", 0.0838, 0.792, 0.9426], ["H", "2i", 0.0834, 0.7186, 0.3292], ["H", "2i", 0.1414, 0.2349, 0.27], ["H", "2i", 0.1269, 0.5242, 0.7223], ["H", "2i", 0.1821, 0.2685, 0.8882], ["H", "2i", 0.1862, 0.5836, 0.1527], ["H", "2i", 0.2668, 0.6062, 0.9252], ["H", "2i", 0.2621, 0.2243, 0.6081], ["H", "2i", 0.2882, 0.9876, 0.8154], ["H", "2i", 0.3042, 0.0707, 0.0239], ["H", "2i", 0.3566, 0.3354, 0.0218], ["H", "2i", 0.3887, 0.8717, 0.0487], ["H", "2i", 0.3993, 0.5493, 0.7459], ["H", "2i", 0.3569, 0.3031, 0.4006], ["H", "2i", 0.4018, 0.9298, 0.6823], ["H", "2i", 0.4306, 0.5928, 0.1086], ["H", "2i", 0.4569, 0.7849, 0.2576], ["H", "2i", 0.4887, 0.8081, 0.8119], ["O", "2i", 0.0579, 0.2601, 0.8409], ["O", "2i", 0.2606, 0.9551, 0.0613], ["O", "2i", 0.321, 0.5091, 0.1447], ["O", "2i", 0.3896, 0.2715, 0.9582], ["N", "2i", 0.1782, 0.7608, 0.7735]], "relaxed_in": "r²SCAN+rVV10", "starting_structure": "a measured one from the Crystallography Open Database"}, "ground_state": {"method": "r²SCAN+rVV10", "program": "dft", "energy_above_hull_meV_per_atom": 107, "magnetic_order": "none"}, "notes_on_the_results": {"notes": ["Every transition is moved up by 1.21 eV, which makes the least direct gap 5.20 eV, as in HSE06. That is also its band gap.", "The transition across r²SCAN+rVV10's least direct gap, at the zone-boundary point k = (0, 0.5, 0), is forbidden or nearly so: its Kane energy 2|p|²/m is under 0.01 eV. The first transition at that point whose mean Kane energy is 1 eV or more lies 0.86 eV higher.", "Direct absorption that is under 1 per μm, but can still matter in a thick piece, begins at the least direct gap of 5.20 eV.", "Some polarisation reaches 1 per μm at 5.41 eV, and at 6.15 eV all of them do, a spread of 0.73 eV. The first polarisation lies at 32° from c and the last at 9° from b, 77° apart. In between, the strongest absorption falls back to 1.5 per μm, at 5.75 eV.", "Up to 12 eV, the mean ε₂, smoothed by 0.1 eV, has a peak of 4.8 at 6.5 eV.", "The remaining notes are on the crystal's structure and ground state.", "Its volume ends 6% smaller than in the measured structure from which it began. The calculation leaves out thermal and zero-point expansion."]}, "run_times": {"this_property": ["HSE06 single point with band energies (76 atoms, 12 k-points, bands at 7 k-points): 57 s on 16 vCPUs (Intel Xeon).", "r²SCAN+rVV10 single point with independent-particle optics (76 atoms, 36 k-points, 18-point k-mesh for the optics, 249 bands, k·p interpolation between the k-points): 67 s on 16 vCPUs (Intel Xeon).", "r²SCAN+rVV10 single point with independent-particle optics (76 atoms, 36 k-points, 1 k-point for the optics, 105 empty bands): 62 s on 16 vCPUs (Intel Xeon).", "Together these used 50 vCPU-minutes."]}}